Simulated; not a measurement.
{"formula": "MgNi4Zn8", "space_group": "I4/mmm", "property": "relaxed structure and formation energy", "method": {"name": "r²SCAN", "program": "dft", "known_error": "On alloys and other crystals with few anions or none in our tests, it missed measured formation enthalpies by 0.05 eV per atom and volumes by 1.5% on average. Its competing phases and elements may have used any of our builds. Put on one zero, their energies agreed within 0.13 meV per atom in nine of ten, but about one magnetic run in fifty ended in another state."}, "notes": ["A learned potential took the relaxation's first steps, and DFT finished it. No distortion of lower symmetry was looked for, except any that an order of spins or orbitals brings, so the crystal may be unstable against one.", "The hull is built from a list of measured and predicted phases of these elements, in the same method. Most of those were relaxed by a learned potential and then loosely by DFT, which in a few left the potential's cell as it was.", "In our tests the cohesive energies of 22 transition metals missed by 0.4 eV per atom on average, and a compound carries its elements' errors in proportion.", "The states at the Fermi level are averaged over about 0.1 eV.", "A label such as Zn1 counts that element's sites, in the structure's order.", "The formation energy is relative to hcp Mg, ferromagnetic fcc Ni and hcp Zn.", "Our list of phases has no other structure of this formula, so none was compared."], "values": {"formation_energy_eV_per_atom": -0.215, "energy_above_hull_meV_per_atom": 16, "cohesive_energy_eV_per_atom": 2.68, "band_gap_eV": 0.0, "states_at_fermi_level_per_eV_per_atom": 0.38, "unenhanced_sommerfeld_coefficient_mJ_per_K2_per_mol_of_atoms": 0.89, "density_g_per_cm3": 7.47, "volume_Å3_per_atom": 13.38, "magnetic_order": "none", "dimensions_of_bonding": 3, "is_polar": false, "nearest_neighbours_Å": {"Ni–Zn": 2.44, "Mg–Zn": 2.76}, "neighbours": {"Mg": "12 Zn (4 at 2.76 and 8 at 3.13 Å) and 8 Ni at 3.20 Å", "Ni": "8 Zn (4 at 2.44 and 4 at 2.52 Å), 2 Ni at 2.51 Å and 2 Mg at 3.20 Å [distorted icosahedron]", "Zn1": "4 Ni at 2.52 Å, 9 Zn (5 at 2.66 to 2.81 and 4 at 3.20 Å) and 1 Mg at 2.76 Å", "Zn2": "4 Ni at 2.44 Å, 6 Zn (2 at 2.63, 2 at 2.66 and 2 at 2.70 Å) and 2 Mg at 3.13 Å [distorted icosahedron]"}, "lowest_mixture_of_other_formulas": [{"formula": "Ni16Zn53", "space_group": "Cmce", "share_of_atoms": 0.43, "formation_energy_eV_per_atom": -0.201, "structure_is_from": "the Materials Project"}, {"formula": "NiZn", "space_group": "P4/mmm", "share_of_atoms": 0.339, "formation_energy_eV_per_atom": -0.254, "structure_is_from": "the Materials Project"}, {"formula": "Mg2NiZn3", "space_group": "R-3m", "share_of_atoms": 0.231, "formation_energy_eV_per_atom": -0.253, "structure_is_from": "Alexandria"}], "energy_above_that_mixture_meV_per_atom": 16}, "structure": {"cell": {"a": 8.324, "c": 5.019}, "sites": [["Mg", "2a", 0, 0, 0], ["Ni", "8f", 0.25, 0.25, 0.25], ["Zn", "8i", 0.3311, 0, 0], ["Zn", "8j", 0.2763, 0.5, 0]], "relaxed_in": "r²SCAN", "before_relaxation": {"source": "a calculated one from the Alexandria database", "space_group": "I4/mmm", "cell": {"a": 8.451, "c": 5.092}, "sites": [["Mg", "2a", 0, 0, 0], ["Ni", "8f", 0.25, 0.25, 0.25], ["Zn", "8i", 0.3306, 0, 0], ["Zn", "8j", 0.2778, 0.5, 0]]}}, "notes_on_the_results": {"notes": ["The relaxed crystal is itself among the listed phases, one from Alexandria.", "No lower state came from starting with parallel or opposed spins."]}, "run_times": {"relaxation_and_ground_state": ["The learned potential PET-OMat, first guess at the structure, which DFT may not use (13 atoms): 9 s on 4 vCPUs (AMD EPYC).", "r²SCAN single point, 8 runs (13 atoms): from 11 s (180 k-points, light settings) to 26 s (180 k-points, spin-polarised, light settings) on 4 vCPUs (AMD EPYC), summing to 2.3 min.", "r²SCAN single point, 4 runs (spin-polarised, light settings): from 11 s (26 atoms, 90 k-points) to 36 s (26 atoms, 128 k-points) on 16 vCPUs (AMD EPYC), summing to 73 s.", "r²SCAN relaxation, 2 runs (13 atoms): 10 s (256 k-points, 6 steps) and 12 s (500 k-points, 4 steps) on 16 vCPUs (AMD EPYC).", "r²SCAN single point with band energies (13 atoms, 256 k-points, bands at 139 k-points): 9 s on 16 vCPUs (AMD EPYC).", "Together these used 38 vCPU-minutes."]}}